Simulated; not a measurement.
{"formula": "RbAmTe4", "space_group": "P4/nbm", "property": "orbital make-up of the electronic states", "method": {"name": "r²SCAN+rVV10, with Löwdin's projections of the states", "program": "our DFT code", "known_error": "In our tests on 61 crystals, our DFT code and VASP agreed within 0.05 eV on a centre and 1 point on a share nine times in ten, but another choice of orbitals often changes a share by 10 to 60% of itself, and typically moves a centre by 0.1 eV, or by 0.3 for an early metal's d and 0.7 for a metal's p."}, "notes": ["Our DFT code projects the states on free atoms' orbitals, made orthogonal by Löwdin's method, and our own script averages over energy, so counts and shares are approximate.", "A shell's centre is the mean energy of the middle 80% of its filled states, over all its element's atoms, and its marks are the means around their 10% and 90% points. Its count includes its share of the bonds, so a formally empty shell has one too.", "Energies are from the Fermi level, and states are counted down to −12 eV, or −17 for Rb 4p, Am 6d, Te 5s and Te 5p. A shell may have gaps between its marks, so its centre is a mean and needn't be a level. Weight in a distant band can pull a mark far out, and the centre too.", "In reality the 5f states of Am are much changed by spin–orbit coupling and by correlation, which are left out, so their figures are only a rough guide.", "Densities of states are of both spins, and are converged to about 5%, except beside narrow peaks and in dips. Those at the Fermi level are averaged over about 0.1 eV, so beside a steep edge they take in its tail.", "The empty d shell of Rb isn't projected on, though those of Ca, Sr and Ba are. So the other atoms' figures take in part of that weight, and can read up to about a fifth higher than they would beside one of those three.", "The rest of the states lies in shells that aren't named, such as most elements' outer s, or in no orbital, as between the atoms. Most metals' empty p shells aren't projected on, so their neighbours' counts and shares take in part of that weight.", "The d shell of Am is wide enough to take in part of the neighbours' states, so its weight in the filled states and at the Fermi level can be too high.", "These states are calculated without spin–orbit coupling, which would split Rb 4p and Te 5p.", "The remaining notes are on the crystal's structure and ground state.", "Nearly all the compounds of Am from which the hull is built are copies of like elements' compounds, so a missing competing phase is likelier than usual.", "A partly filled 5f shell has several states in r²SCAN, and a calculation can end in one that is up to 0.1 eV per atom above the lowest, with another gap and another ranking of the magnetic orders. In our tests, r²SCAN's volumes for metals with moments on americium ran from 4 to 15% too large. In our tests against measurement, r²SCAN bound trivalent americium too weakly, by about 0.8 eV for each Am atom, and tetravalent by 0.4. So it can make americium divalent where it really isn't.", "The ground state's moments on americium are the spins alone, without the orbital moments that spin–orbit coupling brings. In trivalent americium, the usual kind, the orbital moment cancels the spin, so americium may really have no moment.", "DFT can miss strong correlation in the 5f bands of americium, so the real states at the Fermi level may be quite different.", "r²SCAN+rVV10 can give a metal moments that are too large, or that the real one lacks, and can choose the wrong order."], "caution": "The crystal's structure or ground state is in some doubt; see the notes after the results.", "structure": {"origin_choice": 2, "cell": {"a": 6.822, "c": 9.26}, "sites": [["Rb", "2a", 0.25, 0.25, 0], ["Am", "2b", 0.25, 0.25, 0.5], ["Te", "8m", 0.1053, 0.8947, 0.2886]], "relaxed_in": "r²SCAN+rVV10", "starting_structure": "a guess, made by putting other elements into another crystal's structure, with its cell estimated from like compounds, by learned potentials and a fit to DFT's volumes"}, "values": {"filled_shells": {"Rb 4p": {"electrons_per_atom": 6.0, "centre_eV": -11.32, "lower_mark_eV": -11.5, "upper_mark_eV": -11.2}, "Am 6d": {"electrons_per_atom": 2.0, "centre_eV": null, "lower_mark_eV": null, "upper_mark_eV": -0.8}, "Am 5f": {"electrons_per_atom": 6.6, "centre_eV": -0.54, "lower_mark_eV": -1.2, "upper_mark_eV": -0.3}, "Te 5s": {"electrons_per_atom": 1.8, "centre_eV": -10.82, "lower_mark_eV": -12.3, "upper_mark_eV": -8.3}, "Te 5p": {"electrons_per_atom": 4.3, "centre_eV": -2.37, "lower_mark_eV": -4.6, "upper_mark_eV": -0.8}}, "states_at_the_fermi_level_per_eV_per_atom": 0.47, "mean_states_per_eV_per_atom_in_ranges_from_the_fermi_level": {"−1.5 to 0 eV": 1.31, "−0.3 to 0 eV": 0.81, "0 to 0.3 eV": 0.39, "0 to 1.5 eV": 0.22}, "shares_at_the_fermi_level_percent": {"Am 5f": 50, "Te 5p": 42, "Am 6d": 5, "Te 5s": 1, "the rest": 2}, "states_at_the_fermi_level_per_eV_per_atom_of_its_element": {"Am 6d": 0.14, "Am 5f": 1.43, "Te 5s": 0.005, "Te 5p": 0.3}}, "ground_state": {"method": "r²SCAN+rVV10", "program": "our DFT code", "energy_above_hull_meV_per_atom": 4, "magnetic_order": "ferromagnetic", "kind_of_order_is_decided_in_this_method": false}, "notes_on_the_results": {"notes": ["Part of Am 6d lies far down, among the s bands, which pull its lower mark down to −11.3 eV, and can pull its centre too, which comes out at −3.90 eV, so neither is given as a value.", "Within 1.5 eV of the Fermi level the density of states, per eV and atom and averaged over about 0.1 eV, is highest (2.58) at −0.50 eV. It stays above half of that from −0.72 to −0.23 eV. Within 1.5 eV of the Fermi level it is lowest (0.028) at +1.05 eV.", "The remaining notes are on the crystal's structure and ground state.", "The magnetic order is undecided, since the lowest states are too close to rank with confidence.", "Spin–orbit coupling takes the ground state's density of states at the Fermi level from 0.47 to 0.81 per eV per atom. So large a change may come from a sharp peak, and is then unreliable."]}, "run_times": {"this_property": ["Our DFT code, r²SCAN+rVV10 single point with density of states (12 atoms, 100 k-points, 700-point k-mesh for the density of states, spin-polarised): 2.3 min on 16 vCPUs (Intel Xeon)."]}}